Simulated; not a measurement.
{"formula": "MoMn2GeN", "space_group": "P4/mbm", "property": "magnetic ground state among collinear orders", "method": {"name": "r²SCAN", "program": "dft", "known_error": "On metals of V to Ni other than oxides and halides in our tests, it told rightly whether a magnet has a net moment or is an antiferromagnet in 82 of 96, made strong magnets' net moments 14% too large on average, and gave moments to 13 of 22 that have no magnetic order. Its competing phases and elements may have used any of our builds. Put on one zero, their energies agreed within 0.13 meV per atom in nine of ten, but about one magnetic run in fifty ended in another state."}, "notes": ["The moments are spins alone, and a site's is that within a sphere whose radius is about 0.4 of its atom's shortest bond.", "Plain r²SCAN's moments in the antiferromagnetic metals that we tested were about right where the measured ones are large, but 1 to 2 μB too high where those are about 2 μB or less. Plain r²SCAN also gives moments, small or large, to many metals that have no magnetic order."], "caution": "Some of these results are doubtful; see the notes after them.", "structure": {"cell": {"a": 5.481, "c": 4.143}, "sites": [["Mo", "2a", 0, 0, 0], ["Mn", "4h", 0.2011, 0.7011, 0.5], ["Ge", "2d", 0, 0.5, 0], ["N", "2b", 0, 0, 0.5]], "relaxed_in": "r²SCAN", "starting_structure": "a calculated one, made by putting other elements into a structure from the Materials Project or the Crystallography Open Database and relaxing it with the learned potential PET-OMat"}, "values": {"magnetic_order": "antiferromagnetic", "kind_of_order_is_decided_in_this_method": true, "net_moment_μB_per_formula_unit": 0.0, "site_moments_μB": {"Mn": [2.82, -2.82]}, "list_of_orders": [{"order": "the ground state's order (spins opposed in all of the Mn–Mn pairs at 2.79 Å, none at 3.11 Å, none at 3.94 Å and all at 4.21 Å)", "energy_meV_per_magnetic_atom": -1.1}, {"order": "parallel spins on Mn with Mo opposed", "energy_meV_per_magnetic_atom": 0}, {"order": "spins opposed in all of the Mn–Mn pairs at 2.79 Å, none at 3.11 Å, none at 3.94 Å and none at 4.21 Å", "energy_meV_per_magnetic_atom": 11.9}, {"order": "spins opposed in half of the Mn–Mn pairs at 2.79 Å, none at 3.11 Å, all at 3.94 Å and all at 4.21 Å", "energy_meV_per_magnetic_atom": 51}]}, "ground_state": {"method": "r²SCAN", "program": "dft", "energy_above_hull_meV_per_atom": 104}, "notes_on_the_results": {"notes": ["By their coarse meshes of k-points, the list's energies can be several meV off.", "Spins are opposed in all of the Mn–Mn pairs at 2.79 Å and in none at 3.12 Å. The pairs that N bridges at over 140° are Mn–N–Mn at 3.95 Å (180°), all parallel.", "This is the lowest state found from 14 collinear starts. The list's distances and energies, per Mn, are from rougher runs with fewer k-points, on the structure relaxed from parallel spins. With the two compared states relaxed and with the full k-points, this state lies 9.2 meV per Mn below the state whose large Mn spins are parallel. The list leaves out further states, from +70 up."]}}